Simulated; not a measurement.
{"formula": "NiBi3", "space_group": "Pnma", "property": "Raman spectrum", "method": {"name": "harmonic modes at Γ, from force constants by displacements in r²SCAN+rVV10", "program": "The DFT code, with our own scripts for the modes and their symmetries", "known_error": "In our tests on 8 metals, half of 23 measured Raman lines were met within 2.1%, but three were 13 to 15% off."}, "notes": ["Only a few kinds of bond are examined in naming a mode's motion, so it may also stretch others.", "The lines' areas aren't calculated.", "The k-points can move a metal's low modes far: in our tests a denser mesh raised one by half in one metal, and made a large imaginary one real in another.", "The vibrations are calculated without spin–orbit coupling, which can shift them with such heavy atoms."], "caution": "Some of these results are doubtful; see the notes after them.", "values": {"lines_allowed_by_symmetry": 24, "strongest_line_cm-1": null, "strongest_line_percent_of_area": null, "strongest_line_efficiency_1e-9_per_cm_per_sr": null, "total_efficiency_1e-9_per_cm_per_sr": null, "lines": [{"frequency_cm-1": 23, "symmetry": "Ag", "kinetic_energy_and_motion": "Bi 99%"}, {"frequency_cm-1": 30, "symmetry": "B2g", "kinetic_energy_and_motion": "Bi 99%"}, {"frequency_cm-1": 41, "symmetry": "Ag", "kinetic_energy_and_motion": "Bi 99%"}, {"frequency_cm-1": 46, "symmetry": "B3g", "kinetic_energy_and_motion": "Bi 100%"}, {"frequency_cm-1": 46, "symmetry": "B1g", "kinetic_energy_and_motion": "Bi 100%"}, {"frequency_cm-1": 50, "symmetry": "B2g", "kinetic_energy_and_motion": "Bi 98%"}, {"frequency_cm-1": 52, "symmetry": "B3g", "kinetic_energy_and_motion": "Bi 94%"}, {"frequency_cm-1": 57, "symmetry": "Ag", "kinetic_energy_and_motion": "Bi 97%"}, {"frequency_cm-1": 59, "symmetry": "B1g", "kinetic_energy_and_motion": "Bi 96%"}, {"frequency_cm-1": 62, "symmetry": "B1g", "kinetic_energy_and_motion": "Bi 98%"}, {"frequency_cm-1": 66, "symmetry": "B3g", "kinetic_energy_and_motion": "Bi 100%"}, {"frequency_cm-1": 66, "symmetry": "B2g", "kinetic_energy_and_motion": "Bi 97%"}, {"frequency_cm-1": 70, "symmetry": "Ag", "kinetic_energy_and_motion": "Bi 98%"}, {"frequency_cm-1": 74, "symmetry": "Ag", "kinetic_energy_and_motion": "Bi 97%"}, {"frequency_cm-1": 79, "symmetry": "B2g", "kinetic_energy_and_motion": "Bi 99%"}, {"frequency_cm-1": 84, "symmetry": "B2g", "kinetic_energy_and_motion": "Bi 96%"}, {"frequency_cm-1": 111, "symmetry": "B2g", "kinetic_energy_and_motion": "Bi 99%"}, {"frequency_cm-1": 115, "symmetry": "Ag", "kinetic_energy_and_motion": "Bi 99%"}, {"frequency_cm-1": 148, "symmetry": "Ag", "kinetic_energy_and_motion": "Ni 94%; stretches Ni–Bi"}, {"frequency_cm-1": 151, "symmetry": "B2g", "kinetic_energy_and_motion": "Ni 94%; stretches Ni–Bi"}, {"frequency_cm-1": 194, "symmetry": "Ag", "kinetic_energy_and_motion": "Ni 94%; stretches Ni–Bi"}, {"frequency_cm-1": 194, "symmetry": "B2g", "kinetic_energy_and_motion": "Ni 94%; stretches Ni–Bi"}, {"frequency_cm-1": 203, "symmetry": "B1g", "kinetic_energy_and_motion": "Ni 94%; stretches Ni–Bi"}, {"frequency_cm-1": 204, "symmetry": "B3g", "kinetic_energy_and_motion": "Ni 94%; stretches Ni–Bi"}], "optical_modes_by_where_symmetry_allows_them": {"Raman": "8Ag + 4B1g + 8B2g + 4B3g", "infrared": "7B1u + 3B2u + 7B3u", "neither Raman nor infrared": "4Au"}}, "structure": {"cell": {"a": 8.84, "b": 4.139, "c": 11.42}, "sites": [["Ni", "4c", 0.0901, 0.25, 0.0176], ["Bi", "4c", 0.3061, 0.25, 0.3873], ["Bi", "4c", 0.3828, 0.25, 0.083], ["Bi", "4c", 0.4044, 0.25, 0.6736]], "relaxed_in": "r²SCAN+rVV10", "starting_structure": "a calculated one from the Materials Project"}, "ground_state": {"method": "r²SCAN+rVV10", "program": "dft", "energy_above_hull_meV_per_atom": 13, "magnetic_order": "none"}, "notes_on_the_results": {"notes": ["In r²SCAN+rVV10 the crystal has no gap, so any laser would be in resonance.", "A separate calculation of its harmonic spectrum, by frozen waves, found no imaginary mode at its own wavevectors."]}, "run_times": {"this_property": ["r²SCAN+rVV10 finite-difference Γ-point phonons with their ground state (16 atoms, 216 k-points): 28 min on 16 vCPUs (Intel Xeon)."]}}